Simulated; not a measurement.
{"formula": "LiTaS2", "space_group": "P6_3/mmc", "property": "refractive index and optical absorption", "method": {"name": "r²SCAN by independent particles, moved to HSE06's gap, without excitons, local fields, phonons or spin–orbit coupling", "program": "dft", "known_error": "In our tests on 54 crystals with direct gaps over 1.2 eV, it missed the refractive index measured below the gap by 3% on average, while Abbe numbers were about a quarter too high, and absorption near the edge was often only half the measured."}, "notes": ["The onsets share the error of HSE06's gap. In our tests on 150 semiconductors to which it gave 1 to 4 eV, HSE06 missed the measured gap by 0.3 eV on average, and was up to about 1 eV too narrow in ionic ones.", "Coordinates of k are in the reciprocal axes of the conventional cell."], "caution": "Some of these results are doubtful; see the notes after them.", "values": {"refractive_index_at_long_wavelengths": 3.23, "electronic_permittivity": 10.4, "refractive_index_at_589_nm": 4.19, "refractive_index_at_589_nm_by_polarisation": {"across c": 4.67, "along c": 2.98}, "birefringence_at_long_wavelengths": 0.696, "birefringence_at_589_nm": 1.696, "abbe_number": null, "onset_of_direct_absorption_at_1_per_μm_eV": 2.15, "onset_above_band_gap_eV": 1.01, "onset_of_direct_absorption_at_10_per_μm_eV": 2.24, "direct_absorption_at_589_nm_per_μm": 0, "efficiency_of_an_ideal_solar_cell_0.5_μm_thick_by_direct_absorption_percent": 8.6}, "structure": {"cell": {"a": 3.348, "c": 12.914}, "sites": [["Li", "2a", 0, 0, 0], ["Ta", "2b", 0, 0, 0.25], ["S", "4f", "1/3", "2/3", 0.1283]], "relaxed_in": "r²SCAN", "starting_structure": "a calculated one from the Materials Project"}, "ground_state": {"method": "r²SCAN", "program": "dft", "energy_above_hull_meV_per_atom": 0, "magnetic_order": "none"}, "notes_on_the_results": {"notes": ["Every transition is moved up by 0.37 eV, which makes the least direct gap 2.13 eV, as in HSE06. The band gap in HSE06 is 1.14 eV, and without phonons nothing is absorbed between the two.", "The transition across r²SCAN's least direct gap, at a point near k = (0.08, 0, 0), is weak: its Kane energy 2|p|²/m is 0.01 eV, as a mean over polarisations (0.02 across c and 0.00 along c). The first transition at that point whose mean Kane energy is 1 eV or more lies 0.31 eV higher.", "Some polarisation reaches 1 per μm at 2.14 eV, and at 2.40 eV all of them do, a spread of 0.26 eV. By axis, it is first reached at 2.14 eV across c and 2.40 eV along c.", "Up to 9 eV, the mean ε₂, smoothed by 0.1 eV, has peaks of 16 at 2.8 eV and 11 at 5.9 eV.", "The mean index rises by 0.6387 from 656 to 486 nm, for an Abbe number of 5.0, which doesn't count, since the crystal absorbs at or near those wavelengths.", "Sunlight (AM1.5G) offers 42.9 mA/cm² above the band gap of 1.14 eV, of which a film 500 nm thick on a mirror, with no reflection at its front, absorbs 11.5 by direct transitions. With only the radiative loss of a perfect absorber with that gap, a film's efficiency would be 8.6%. With so indirect a gap a real film also absorbs with a phonon's help, as silicon does, and could be far more efficient.", "Spin–orbit coupling, which is left out, narrows the least direct gap by 0.10 eV, and may move the onsets by as much. The absorption at 589 nm could then be much stronger.", "The remaining notes are on the crystal's structure and ground state.", "At its size, the gap in r²SCAN is typically 20 to 40% too narrow, by our tests, and can be under half the real one."]}, "run_times": {"this_property": ["HSE06 single point with band energies (8 atoms, 192 k-points, bands at 8 k-points): 16 s on 16 vCPUs (Intel Xeon).", "HSE06 single point (8 atoms, 192 k-points): 11 s on 16 vCPUs (AMD EPYC).", "r²SCAN single point with independent-particle optics (8 atoms, 363 k-points, 65 bands, k·p interpolation between the k-points): 24 s on 4 vCPUs (AMD EPYC).", "r²SCAN single point with independent-particle optics (8 atoms, 363 k-points, 1 k-point for the optics, 23 empty bands): 8 s on 4 vCPUs (AMD EPYC).", "Together these used 9.3 vCPU-minutes."]}}